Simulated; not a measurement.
{"formula": "Cs2LiInAs2", "space_group": "Ibam", "property": "orbital make-up of the electronic states", "method": {"name": "r²SCAN+rVV10, with Löwdin's projections of the states", "program": "our DFT code", "known_error": "In our tests on 61 crystals, our DFT code and VASP agreed within 0.05 eV on a centre and 1 point on a share nine times in ten, but another choice of orbitals often changes a share by 10 to 60% of itself, and typically moves a centre by 0.1 eV, or by 0.3 for an early metal's d and 0.7 for a metal's p."}, "notes": ["Our DFT code projects the states on free atoms' orbitals, made orthogonal by Löwdin's method, and our own script averages over energy, so counts and shares are approximate.", "A shell's centre is the mean energy of the middle 80% of its filled states, over all its element's atoms, and its marks are the means around their 10% and 90% points. Its count includes its share of the bonds, so a formally empty shell has one too.", "Energies are from the valence-band top, and states are counted down to −17 eV. A shell may have gaps between its marks, so its centre is a mean and needn't be a level. Weight in a distant band can pull a mark far out, and the centre too.", "The shares of the highest filled and the lowest empty state are means over any states that are degenerate with them. Those within 0.3 eV can differ, since a flatter band nearby can outweigh that state.", "The empty d shell of Cs isn't projected on, so the other atoms' shares take in part of that weight.", "These states are calculated without spin–orbit coupling, which would split Cs 5p and In 5p.", "The remaining notes are on the crystal's structure and ground state.", "The gap in r²SCAN+rVV10 is typically 20 to 30% too narrow, by our tests."], "caution": "Some of these results are doubtful; see the notes after them.", "values": {"filled_shells": {"Cs 5p": {"electrons_per_atom": 5.9, "centre_eV": -9.54, "lower_mark_eV": -10.2, "upper_mark_eV": -9.0}, "In 5s": {"electrons_per_atom": 1.0, "centre_eV": -5.55, "lower_mark_eV": -10.9, "upper_mark_eV": -4.4}, "In 5p": {"electrons_per_atom": 1.8, "centre_eV": null, "lower_mark_eV": null, "upper_mark_eV": -1.3}, "As 4s": {"electrons_per_atom": 1.7, "centre_eV": -9.66, "lower_mark_eV": -11.0, "upper_mark_eV": -6.2}, "As 4p": {"electrons_per_atom": 4.3, "centre_eV": -1.45, "lower_mark_eV": -3.9, "upper_mark_eV": -0.4}}, "shares_within_0.3_eV_of_the_valence_band_top_percent": {"As 4p": 92, "In 5p": 1, "the rest": 7}, "shares_within_0.3_eV_of_the_conduction_band_bottom_percent": {"In 5s": 26, "As 4p": 21, "In 5p": 2, "As 4s": 1, "the rest": 50}, "shares_of_the_highest_filled_state_percent": {"As 4p": 95, "the rest": 5}, "shares_of_the_lowest_empty_state_percent": {"In 5s": 20, "As 4p": 17, "the rest": 63}}, "structure": {"cell": {"a": 6.605, "b": 16.708, "c": 6.664}, "sites": [["Cs", "8j", 0.2334, 0.176, 0], ["Li", "4a", 0, 0, 0.25], ["In", "4b", 0.5, 0, 0.25], ["As", "8j", 0.2377, 0.4128, 0]], "relaxed_in": "r²SCAN+rVV10", "starting_structure": "a calculated one, made by putting other elements into a structure from the Materials Project or the Crystallography Open Database and relaxing it with the learned potential PET-OMat"}, "ground_state": {"method": "r²SCAN+rVV10", "program": "our DFT code", "energy_above_hull_meV_per_atom": 8, "magnetic_order": "none"}, "notes_on_the_results": {"notes": ["Part of In 5p lies far down, among the s bands, which pull its lower mark down to −10.4 eV, and can pull its centre too, which comes out at −4.35 eV, so neither is given as a value.", "The highest energy at which Cs 5p holds most of the states is −8.78 eV, and the next band begins 4.00 eV above that.", "The rest of the states lies in shells that aren't named, such as most elements' outer s, or in no orbital, as between the atoms. At the conduction-band bottom it is so large that the named shells are a poor description. Most metals' empty p shells aren't projected on, so their neighbours' counts and shares take in part of that weight.", "The remaining notes are on the crystal's structure and ground state.", "The crystal lies 8 meV per atom above another structure of this formula, one built by analogy with a form of K₂LiInAs₂, in space group Cmce."]}, "run_times": {"this_property": ["Our DFT code, r²SCAN+rVV10 single point with density of states (12 atoms, 4×4×4 k-mesh, 9×9×9 k-mesh for the density of states): 39 s on 16 vCPUs (Intel Xeon)."]}}